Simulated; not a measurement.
{"formula": "Mn2NbV3O12", "space_group": "P1", "property": "Bader charges", "method": {"name": "r²SCAN+U (U = 1.7 eV on Mn and 1 eV on V), with Bader's analysis of the density", "program": "our DFT code", "known_error": "In our tests on over 100 crystals, our DFT code's and VASP's mean charges of an element differed by 0.01 e in the median, and by about 0.3 e at most, in perchlorates, where our DFT code's match a calculation with all the electrons."}, "notes": ["Sites are numbered by element in the order of the structure's list, and are given only where an element's atoms differ by 0.05 e or more.", "A Bader charge is not an oxidation state: in a salt it's usually smaller, and in an alloy it also counts how the atoms share the space.", "Our own script averages the atoms' charges, and gives any maximum of the density on a bond between two like atoms of a non-metal or metalloid to those atoms.", "The remaining notes are on the crystal's structure and ground state.", "In our tests on oxides of divalent Mn or Ni, the gap in r²SCAN with a U was mostly too narrow, by up to 1.8 eV.", "r²SCAN+U can choose the wrong magnetic order, or give one to a crystal that really has none."], "caution": "The crystal's structure or ground state is in some doubt; see the notes after the results.", "values": {"mean_charges_e": {"Mn": 1.66, "Nb": 2.82, "V": 2.34, "O": -1.1}, "charges_of_unlike_sites_e": {"O1": -1.17, "O2": -1.03, "O3": -1.03, "O4": -1.07, "O5": -1.19, "O6": -1.11, "O7": -1.17, "O8": -1.01, "O9": -1.17, "O10": -1.0, "O11": -1.03, "O12": -1.16}, "mean_basin_volumes_Å3": {"Mn": 10.1, "Nb": 9.5, "V": 6.6, "O": 13.3}}, "structure": {"cell": {"a": 5.062, "b": 6.753, "c": 7.149, "alpha": 89.98, "beta": 110.82, "gamma": 111.92}, "sites": [["Mn", "1a", 0, 0, 0], ["Mn", "1a", 0.478, 0.9922, 0.494], ["Nb", "1a", 0.3577, 0.635, 0.0869], ["V", "1a", 0.1154, 0.3422, 0.4047], ["V", "1a", 0.6213, 0.3487, 0.8993], ["V", "1a", 0.8451, 0.6408, 0.5909], ["O", "1a", -0.0044, 0.5501, 0.8338], ["O", "1a", 0.1145, 0.1073, 0.3291], ["O", "1a", 0.1399, 0.7048, 0.5139], ["O", "1a", 0.3275, 0.2916, 0.9815], ["O", "1a", 0.3639, 0.8916, 0.1728], ["O", "1a", 0.4509, 0.4243, 0.65], ["O", "1a", 0.5106, 0.5519, 0.3519], ["O", "1a", 0.6108, 0.1113, 0.8222], ["O", "1a", 0.679, 0.7061, 0.0052], ["O", "1a", 0.821, 0.2776, 0.48], ["O", "1a", 0.8487, 0.8762, 0.6673], ["O", "1a", 0.9578, 0.4183, 0.1484]], "relaxed_in": "r²SCAN+U (U = 1.7 eV on Mn and 1 eV on V)", "starting_structure": "a calculated one from the Open Quantum Materials Database"}, "ground_state": {"method": "r²SCAN+U", "program": "our DFT code", "energy_above_hull_meV_per_atom": 18, "magnetic_order": "antiferromagnetic", "kind_of_order_is_decided_in_this_method": false}, "notes_on_the_results": {"notes": ["The remaining notes are on the crystal's structure and ground state.", "The magnetic order is undecided, since the lowest states are too close to rank with confidence.", "The gap depends on the order: in r²SCAN+U and on the same k-points, another state, with a net moment of 10.0 μB per formula unit, has a gap that is 0.27 eV narrower."]}, "run_times": {"this_property": ["Our DFT code, r²SCAN+U single point with Bader charges (36 atoms, 120 k-points, spin-polarised): 2.8 min on 16 vCPUs (AMD EPYC)."]}}